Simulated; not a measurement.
{"material": "amorphous ScYO₃ on monolayer WSe₂", "family": "amorphous insulators on monolayer channels", "design": {"channel": "WSe2", "host": "Sc", "guest": "Y", "share": 0.5, "nitrogen": 0}, "what": "one periodic stack of amorphous ScYO₃ and monolayer WSe₂, with two interfaces", "formula": "Sc24W12Y24H8O76Se24", "method": "A stack is periodic, with one perfect trigonal prismatic sheet of 12 formula units between the two faces of a film of the insulator. The film was melted and quenched alone by the learned potential PET-MAD, with every mass set to 25 u, and four hydrogens on each face, which extra anions balance (two H₂O in an oxide). Restraints kept it within 21 Å, the anions apart, and each hydrogen on an anion near its face. That potential, with D3's dispersion, laid the sheet on the film and set the stack's height. Then r²SCAN+rVV10 relaxed its atoms for up to about eight steps at Γ, and r²SCAN at one other k-point lined up the sheet and the film's middle by the potentials at their atoms. The insulator's edges are medians over 6 cells of the glass alone, which PET-MAD quenched and r²SCAN relaxed. They are from PBE0 with 1/ε∞ of exact exchange, in one snapshot of PET-MAD's zero-point and 300 K vibrations. The sheet is cut from the 2H crystal, as r²SCAN+rVV10 relaxes that. Its edges are the free sheet's in HSE06, each moved as spin–orbit coupling moves r²SCAN's. The code is our DFT code, but for the crystal, the spin–orbit shifts and the glass's ε∞, which are VASP's.", "check_against_measurements": {"summary": "This method failed its check, against 20 barriers for holes by photoemission on MoS₂ and WS₂ of one or more layers. A change of insulator was 1.31 eV off (root mean square), where 0.5 was allowed and predicting no change gives 1.28. The values were 1.0 eV off, and the worst, one each of TiO₂ and ZnO, 2.5 eV. Three changes of channel on silica were 0.95 eV off, against 0.57. Six conduction edges by internal photoemission were from 0.4 eV too low to 1.4 eV too high. These figures are from before hydrogen was tethered to the anions in the melt. The channel's gap, which the barrier for electrons subtracts, is unchecked, as are the density, the permittivity and the bonds.", "properties": {}}, "caveats": ["The barriers rest on the dipoles of the film's faces, which the potential and the assumed amount of hydrogen set, and the standard errors leave that out. The potential feels no long-range field, and nothing keeps a film unpolarised. So a stack's barriers are for the film's middle, between faces whose own can differ by 2 eV. An insulator that is grown on a sheet may meet it quite differently, and its screening of the sheet's gap isn't included.", "A stack has a gap if r²SCAN gives it over 0.3 eV at its one k-point. The others are averaged in, and the mean is unsound if they are the majority.", "By our own rule, a cell is partly crystallised if its cations' strongest Bragg peak is over half a perfect crystal's. Glassy ones have 0.15 to 0.4 of it, and some lie between.", "The hybrid's gaps of these glasses can miss those of real films by about 2 eV either way. Silica's is 9.9 eV against a measured 8.9 (Afanas'ev and Stesmans, 2000).", "The quick quench leaves defects in some films, such as molecules of water, or silicon with under four anions."], "this_stack": {"electron_barrier_ev": 2.797, "hole_barrier_ev": 1.319, "r2scan_gap_at_one_k_point_ev": 1.957}, "mean_of_all_stacks": {"electron_barrier_ev": 2.62, "hole_barrier_ev": 1.496, "percent_with_a_gap": 100.0}, "partly_crystallised": false, "strongest_bragg_peak_of_the_cations": 0.366, "closest_pair_across_without_hydrogen": {"atoms": "Se–O", "angstrom": 3.04}, "hydrogens_on_no_anion": 0, "oxygens_with_two_or_more_hydrogens": 0, "quench_ps": 14.1, "structure_from_learned_potential": {"lattice_angstrom": [[11.424, 0.0, 0.0], [-5.712, 9.894, 0.0], [0.0, 0.0, 24.07]], "sites_fractional": [["W", 0.1838, 0.662, 0.0693], ["Se", 0.8517, 0.3296, 0.0011], ["Se", 0.8528, 0.3309, 0.1396], ["W", 0.3524, 0.9965, 0.0699], ["Se", 0.0179, 0.661, 0.9997], ["Se", 0.0188, 0.6639, 0.1391], ["W", 0.1855, 0.1635, 0.0698], ["Se", 0.8534, 0.831, 0.9989], ["Se", 0.8535, 0.829, 0.1363], ["W", 0.3503, 0.4941, 0.0687], ["Se", 0.0197, 0.1638, 0.0003], ["Se", 0.0178, 0.162, 0.139], ["W", 0.5196, 0.8317, 0.0688], ["Se", 0.184, 0.495, 0.9998], ["Se", 0.1848, 0.4958, 0.1381], ["W", 0.5179, 0.3298, 0.0706], ["Se", 0.1867, 0.9973, 0.0003], ["Se", 0.1843, 0.995, 0.1381], ["W", 0.6883, 0.6621, 0.0677], ["Se", 0.3517, 0.3279, 0.0005], ["Se", 0.351, 0.3308, 0.1389], ["W", 0.8529, 0.9974, 0.0691], ["Se", 0.5182, 0.6621, 0.0002], ["Se", 0.5228, 0.6634, 0.1352], ["W", 0.6862, 0.1646, 0.071], ["Se", 0.3514, 0.8299, 0.0003], ["Se", 0.3521, 0.8286, 0.1379], ["W", 0.8523, 0.4968, 0.07], ["Se", 0.5202, 0.1642, 0.0021], ["Se", 0.5177, 0.1627, 0.1398], ["W", 0.0194, 0.8282, 0.0685], ["Se", 0.6845, 0.4924, 0.0007], ["Se", 0.6857, 0.4979, 0.1391], ["W", 0.018, 0.329, 0.0697], ["Se", 0.6871, 0.0008, 0.0017], ["Se", 0.6858, 0.9954, 0.1388], ["O", 0.8688, 0.2677, 0.5527], ["O", 0.2899, 0.318, 0.4199], ["O", 0.4874, 0.6754, 0.7942], ["O", 0.6843, 0.7079, 0.5863], ["Sc", 0.0967, 0.6106, 0.7935], ["O", 0.8247, 0.0619, 0.3486], ["O", 0.9235, 0.046, 0.6644], ["Y", 0.5062, 0.6914, 0.6326], ["Sc", 0.7323, 0.8993, 0.3993], ["Sc", 0.6362, 0.668, 0.7422], ["Y", 0.5475, 0.3466, 0.8414], ["O", 0.7248, 0.2666, 0.375], ["Sc", 0.566, 0.1609, 0.7314], ["Y", 0.4177, 0.5508, 0.4205], ["O", 0.9414, 0.6423, 0.802], ["O", 0.8075, 0.4959, 0.6275], ["O", 0.7047, 0.0465, 0.6189], ["O", 0.2785, 0.4798, 0.4946], ["O", 0.76, 0.8048, 0.8108], ["O", 0.0817, 0.4496, 0.8337], ["O", 0.7094, 0.0053, 0.4656], ["O", 0.4634, 0.365, 0.5632], ["O", 0.5938, 0.9879, 0.7644], ["Y", 0.2342, 0.9532, 0.2848], ["O", 0.8865, 0.8511, 0.3696], ["Y", 0.1982, 0.4945, 0.2996], ["Y", 0.2688, 0.6581, 0.5355], ["O", 0.9755, 0.318, 0.4297], ["O", 0.6992, 0.5599, 0.3086], ["Y", 0.6024, 0.6592, 0.8726], ["O", 0.2896, 0.2301, 0.6539], ["Sc", 0.6488, 0.5164, 0.5923], ["Y", 0.1909, 0.8503, 0.6491], ["O", 0.5451, 0.1333, 0.5713], ["O", 0.602, 0.8547, 0.8857], ["O", 0.9758, 0.4745, 0.7338], ["Sc", 0.4112, 0.7962, 0.7552], ["O", 0.0742, 0.0816, 0.4543], ["Sc", 0.4938, 0.9519, 0.6137], ["O", 0.3096, 0.8644, 0.5744], ["Y", 0.355, 0.7999, 0.369], ["Y", 0.2885, 0.4758, 0.813], ["O", 0.386, 0.4742, 0.3285], ["O", 0.5748, 0.3036, 0.6721], ["Sc", 0.9416, 0.1578, 0.5928], ["Sc", 0.7541, 0.0315, 0.6982], ["Sc", 0.2633, 0.3508, 0.5936], ["O", 0.4755, 0.2777, 0.3605], ["Sc", 0.1073, 0.944, 0.4111], ["O", 0.3153, 0.0426, 0.4268], ["O", 0.2828, 0.0921, 0.5412], ["O", 0.5092, 0.8104, 0.56], ["O", 0.8563, 0.5735, 0.4021], ["O", 0.583, 0.4868, 0.4347], ["Sc", 0.4106, 0.1784, 0.6091], ["Y", 0.5711, 0.6529, 0.2931], ["O", 0.4014, 0.1282, 0.8759], ["O", 0.7152, 0.5466, 0.8768], ["Sc", 0.5137, 0.1363, 0.3779], ["O", 0.249, 0.6025, 0.7498], ["O", 0.9977, 0.4625, 0.3269], ["O", 0.2614, 0.8352, 0.787], ["Y", 0.7345, 0.2694, 0.6157], ["O", 0.1231, 0.0281, 0.8019], ["O", 0.0258, 0.8225, 0.5908], ["Y", 0.7893, 0.4915, 0.7252], ["O", 0.9964, 0.8219, 0.4779], ["O", 0.777, 0.5562, 0.5274], ["O", 0.125, 0.7849, 0.3673], ["Sc", 0.6942, 0.8697, 0.5277], ["O", 0.423, 0.1921, 0.7695], ["Y", 0.9551, 0.8281, 0.7787], ["O", 0.267, 0.3379, 0.7517], ["O", 0.8833, 0.1005, 0.7692], ["Y", 0.8833, 0.2903, 0.7923], ["O", 0.0685, 0.9245, 0.6983], ["O", 0.4064, 0.0347, 0.6688], ["O", 0.3193, 0.1768, 0.2601], ["O", 0.8146, 0.694, 0.7118], ["Y", 0.9192, 0.7035, 0.3208], ["O", 0.1582, 0.0591, 0.3403], ["Sc", 0.7236, 0.9681, 0.8197], ["O", 0.7553, 0.8441, 0.2612], ["O", 0.7601, 0.2202, 0.702], ["O", 0.2994, 0.5389, 0.6089], ["Y", 0.9643, 0.0176, 0.3023], ["O", 0.113, 0.2178, 0.5458], ["Sc", 0.908, 0.2683, 0.3502], ["O", 0.5612, 0.1865, 0.4626], ["Y", 0.7674, 0.2147, 0.4708], ["O", 0.2387, 0.7342, 0.2801], ["O", 0.5457, 0.7602, 0.3652], ["O", 0.4348, 0.4574, 0.8684], ["Sc", 0.2869, 0.0237, 0.8081], ["O", 0.699, 0.3122, 0.7917], ["O", 0.0628, 0.5903, 0.5047], ["O", 0.1041, 0.6363, 0.6233], ["Sc", 0.668, 0.4348, 0.3718], ["O", 0.0222, 0.8654, 0.2625], ["Y", 0.4271, 0.2776, 0.4711], ["Sc", 0.4383, 0.354, 0.7136], ["O", 0.3906, 0.6229, 0.2451], ["Y", 0.0496, 0.567, 0.4136], ["O", 0.4288, 0.9888, 0.3244], ["O", 0.593, 0.4796, 0.7686], ["O", 0.6708, 0.8249, 0.6932], ["O", 0.2446, 0.5798, 0.3822], ["O", 0.0921, 0.2669, 0.312], ["Y", 0.1401, 0.5023, 0.6727], ["Sc", 0.0668, 0.9932, 0.5273], ["O", 0.7937, 0.142, 0.8656], ["Sc", 0.9637, 0.6263, 0.5648], ["O", 0.4097, 0.7997, 0.6737], ["Y", 0.1069, 0.1405, 0.7163], ["O", 0.3479, 0.7965, 0.4594], ["O", 0.528, 0.5307, 0.6708], ["Sc", 0.8008, 0.6684, 0.4613], ["O", 0.0891, 0.3002, 0.6468], ["Sc", 0.1255, 0.2823, 0.4649], ["Sc", 0.2918, 0.2667, 0.3359], ["Y", 0.8725, 0.8423, 0.6401], ["O", 0.8877, 0.9699, 0.5586], ["Y", 0.3893, 0.9874, 0.4995], ["O", 0.6874, 0.7597, 0.4632], ["H", 0.3989, 0.2278, 0.2379], ["H", 0.7916, 0.8245, 0.2285], ["H", 0.3961, 0.6737, 0.2125], ["H", 0.3068, 0.7512, 0.2527], ["H", 0.8009, 0.5785, 0.8572], ["H", 0.3835, 0.0989, 0.9139], ["H", 0.7627, 0.1526, 0.9012], ["H", 0.5875, 0.8963, 0.9176]]}, "structure_after_r2scan": {"lattice_angstrom": [[11.424, 0.0, 0.0], [-5.712, 9.894, 0.0], [0.0, 0.0, 24.07]], "sites_fractional": [["W", 0.2379, 0.6428, 0.0698], ["Se", 0.9058, 0.3109, 0.0002], ["Se", 0.9065, 0.3106, 0.1396], ["W", 0.4063, 0.9797, 0.07], ["Se", 0.0721, 0.6435, 0.0003], ["Se", 0.0726, 0.6437, 0.14], ["W", 0.2397, 0.1449, 0.0705], ["Se", 0.9068, 0.8111, 0.0001], ["Se", 0.9052, 0.8091, 0.1389], ["W", 0.4049, 0.477, 0.0693], ["Se", 0.0729, 0.1433, 0.0005], ["Se", 0.0725, 0.144, 0.14], ["W", 0.5748, 0.8131, 0.0699], ["Se", 0.2381, 0.4767, 0.9998], ["Se", 0.237, 0.4748, 0.1386], ["W", 0.5732, 0.3117, 0.0699], ["Se", 0.2384, 0.9776, 0.0013], ["Se", 0.2388, 0.9773, 0.1398], ["W", 0.7405, 0.6434, 0.0691], ["Se", 0.4059, 0.3108, 0.0003], ["Se", 0.4068, 0.3128, 0.1392], ["W", 0.9062, 0.9772, 0.0703], ["Se", 0.573, 0.645, 0.0008], ["Se", 0.574, 0.6439, 0.1382], ["W", 0.74, 0.1447, 0.0701], ["Se", 0.4053, 0.8116, 0.0013], ["Se", 0.4064, 0.8128, 0.1379], ["W", 0.9064, 0.4773, 0.0702], ["Se", 0.5736, 0.145, 0.0004], ["Se", 0.5732, 0.1455, 0.1396], ["W", 0.0722, 0.8097, 0.0702], ["Se", 0.7408, 0.4764, 0.0005], ["Se", 0.7398, 0.478, 0.1396], ["W", 0.0717, 0.3096, 0.0694], ["Se", 0.742, 0.9796, 0.0009], ["Se", 0.74, 0.9786, 0.1399], ["O", 0.8544, 0.2749, 0.5531], ["O", 0.2784, 0.325, 0.4192], ["O", 0.4665, 0.6789, 0.7931], ["O", 0.6688, 0.7144, 0.586], ["Sc", 0.0755, 0.6137, 0.7929], ["O", 0.8131, 0.0691, 0.3476], ["O", 0.9074, 0.0516, 0.6654], ["Y", 0.4892, 0.6958, 0.6313], ["Sc", 0.7235, 0.908, 0.3998], ["Sc", 0.6181, 0.6737, 0.7409], ["Y", 0.5259, 0.3481, 0.8412], ["O", 0.7135, 0.2748, 0.3745], ["Sc", 0.5465, 0.1642, 0.7311], ["Y", 0.4056, 0.556, 0.4202], ["O", 0.9196, 0.6452, 0.8022], ["O", 0.7909, 0.5013, 0.6275], ["O", 0.6905, 0.0534, 0.619], ["O", 0.2637, 0.4864, 0.4934], ["O", 0.7403, 0.808, 0.8098], ["O", 0.0598, 0.4528, 0.8333], ["O", 0.7012, 0.0146, 0.4658], ["O", 0.4482, 0.3703, 0.5633], ["O", 0.5727, 0.9896, 0.7647], ["Y", 0.2223, 0.9561, 0.288], ["O", 0.8745, 0.8584, 0.37], ["Y", 0.1905, 0.5019, 0.2983], ["Y", 0.2521, 0.663, 0.5355], ["O", 0.9643, 0.3265, 0.4284], ["O", 0.6892, 0.5666, 0.3086], ["Y", 0.5806, 0.6583, 0.8688], ["O", 0.2736, 0.2344, 0.6541], ["Sc", 0.634, 0.5225, 0.592], ["Y", 0.1755, 0.8544, 0.6489], ["O", 0.5295, 0.1382, 0.5717], ["O", 0.5905, 0.855, 0.8888], ["O", 0.956, 0.4789, 0.7329], ["Sc", 0.3908, 0.799, 0.7542], ["O", 0.0606, 0.0886, 0.4538], ["Sc", 0.478, 0.9566, 0.6136], ["O", 0.2941, 0.8705, 0.5739], ["Y", 0.3486, 0.8058, 0.3693], ["Y", 0.2663, 0.4784, 0.8126], ["O", 0.3764, 0.4812, 0.3277], ["O", 0.5587, 0.3094, 0.6729], ["Sc", 0.9259, 0.1632, 0.5928], ["Sc", 0.7371, 0.0353, 0.6984], ["Sc", 0.2473, 0.3551, 0.5936], ["O", 0.4639, 0.2847, 0.3605], ["Sc", 0.096, 0.9527, 0.4115], ["O", 0.3042, 0.0523, 0.4272], ["O", 0.2691, 0.0984, 0.5408], ["O", 0.4942, 0.8178, 0.5594], ["O", 0.8463, 0.5801, 0.4016], ["O", 0.5725, 0.4943, 0.4338], ["Sc", 0.3947, 0.1842, 0.6086], ["Y", 0.5635, 0.6599, 0.2937], ["O", 0.3895, 0.1283, 0.876], ["O", 0.6916, 0.5447, 0.8805], ["Sc", 0.5027, 0.144, 0.3785], ["O", 0.228, 0.6058, 0.7498], ["O", 0.9893, 0.4701, 0.3254], ["O", 0.2409, 0.8386, 0.7861], ["Y", 0.7183, 0.2738, 0.6163], ["O", 0.1057, 0.0312, 0.8024], ["O", 0.0105, 0.8276, 0.5907], ["Y", 0.7695, 0.4959, 0.7252], ["O", 0.9837, 0.8291, 0.4774], ["O", 0.7625, 0.5635, 0.5272], ["O", 0.1154, 0.795, 0.3656], ["Sc", 0.6806, 0.8756, 0.5279], ["O", 0.4029, 0.1962, 0.7692], ["Y", 0.9359, 0.8318, 0.7787], ["O", 0.2496, 0.3432, 0.751], ["O", 0.8622, 0.1028, 0.7711], ["Y", 0.8614, 0.2938, 0.7921], ["O", 0.0527, 0.9285, 0.6983], ["O", 0.3914, 0.0398, 0.6691], ["O", 0.3131, 0.1796, 0.2604], ["O", 0.7967, 0.6994, 0.7114], ["Y", 0.908, 0.7106, 0.3218], ["O", 0.1454, 0.0661, 0.3405], ["Sc", 0.7029, 0.9719, 0.8198], ["O", 0.7527, 0.8447, 0.2578], ["O", 0.7411, 0.2231, 0.703], ["O", 0.283, 0.5432, 0.6081], ["Y", 0.9537, 0.0258, 0.3025], ["O", 0.0984, 0.2231, 0.5454], ["Sc", 0.8957, 0.2762, 0.349], ["O", 0.5503, 0.1938, 0.4627], ["Y", 0.7575, 0.2236, 0.4705], ["O", 0.2344, 0.7417, 0.2788], ["O", 0.5362, 0.7679, 0.3649], ["O", 0.4111, 0.458, 0.8681], ["Sc", 0.2689, 0.0263, 0.8079], ["O", 0.6785, 0.3179, 0.7917], ["O", 0.0476, 0.5957, 0.5037], ["O", 0.0889, 0.6405, 0.6221], ["Sc", 0.6575, 0.4407, 0.3717], ["O", 0.0119, 0.8716, 0.262], ["Y", 0.4139, 0.2829, 0.4709], ["Sc", 0.421, 0.3595, 0.7137], ["O", 0.388, 0.6278, 0.2422], ["Y", 0.0403, 0.5743, 0.4127], ["O", 0.4193, 0.9952, 0.3256], ["O", 0.5733, 0.4871, 0.7703], ["O", 0.6513, 0.83, 0.6922], ["O", 0.2348, 0.5864, 0.3808], ["O", 0.0817, 0.2733, 0.3101], ["Y", 0.1236, 0.5067, 0.6724], ["Sc", 0.0528, 0.9995, 0.5272], ["O", 0.7622, 0.146, 0.8649], ["Sc", 0.9486, 0.6319, 0.5643], ["O", 0.3886, 0.8014, 0.6726], ["Y", 0.0927, 0.1444, 0.7158], ["O", 0.333, 0.8017, 0.4589], ["O", 0.5125, 0.5361, 0.6706], ["Sc", 0.7875, 0.6743, 0.4604], ["O", 0.0738, 0.3047, 0.6466], ["Sc", 0.1128, 0.2895, 0.4642], ["Sc", 0.2808, 0.2732, 0.3357], ["Y", 0.8578, 0.8484, 0.6398], ["O", 0.8742, 0.9761, 0.5592], ["Y", 0.377, 0.9935, 0.4994], ["O", 0.6756, 0.7672, 0.4632], ["H", 0.4054, 0.2307, 0.248], ["H", 0.8076, 0.8196, 0.2357], ["H", 0.3993, 0.6891, 0.2125], ["H", 0.3067, 0.7655, 0.2526], ["H", 0.7777, 0.5761, 0.8614], ["H", 0.365, 0.0999, 0.9139], ["H", 0.7076, 0.1505, 0.8942], ["H", 0.5471, 0.8865, 0.9139]]}, "definitions": "The barrier for holes is the channel's valence edge less the insulator's, and that for electrons is the insulator's conduction edge less the channel's. By our own rule, the glass's valence edge passes over one filled level for every 20 anions, which in oxides usually puts it 0.2 to 0.7 eV under the highest, and with nitrogen can put it further. Its conduction edge passes over up to as many empty levels that are spread over fewer than ten atoms.", "run_times": ["r²SCAN and HSE06 on the channel in our DFT code, 2 runs (3 to 12 atoms): 24 to 45 s each on 16 vCPUs (AMD EPYC, Intel Xeon).", "melt, quench and vibrations of the glass with PET-MAD, 6 runs (100 atoms): 1,968 to 2,043 s each on 4 vCPUs (AMD EPYC).", "r²SCAN relaxation of the glass in our DFT code, 6 runs (100 atoms): 74 to 296 s each on 16 vCPUs (AMD EPYC).", "levels of the glass in our DFT code, once with HSE06 and twice with dielectric-dependent PBE0, 6 runs (100 atoms): 212 to 437 s each on 16 vCPUs (AMD EPYC, Intel Xeon).", "melt and quench of the film with PET-MAD, 16 runs (132 atoms): 1,889 to 3,688 s each on 4 vCPUs (AMD EPYC).", "relaxation of the sheet on the film with PET-MAD and D3, 16 runs (168 atoms): 453 to 972 s each on 4 vCPUs (AMD EPYC).", "r²SCAN+rVV10 relaxation of the stack in our DFT code, 16 runs (168 atoms): 81 to 257 s each on 16 vCPUs (AMD EPYC, Intel Xeon)."]}